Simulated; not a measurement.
{"formula": "Ba3P2Se8", "space_group": "P2_1/c", "property": "point defect", "of": {"defect": "Y on Ba's site", "site": ["Ba", "4e", 0.0783, 0.0083, 0.1478]}, "method": {"name": "HSE06 supercell at one k-point, with the atoms held where r²SCAN+rVV10 left them after a search in PBEsol, and corrected for its size", "program": "VASP 6.6.1, with our DFT code for the band gap and the permittivities, and pydefect 0.10.1 for the correction"}, "notes": ["Charges from +1 to −1 were calculated, in a supercell of 104 atoms whose images lie 13.8 Å apart. There, at one mean-value k-point, away from Γ, VASP relaxed 13 defect structures with PBEsol, and then, with r²SCAN+rVV10, the best at each charge that the defect held. A relaxation stops, often at its first step in the second functional, once it is predicted to gain under 4 meV more in the first or 8 meV in the second, and that gain is counted. One that runs out of steps may have up to 50 meV left. The size correction (after Kumagai and Oba) uses a static permittivity of 11.2 to 13.6 by axis. Of three sites it is on the one that is lowest at a charge of +1, by 0.14 and 0.21 eV in PBEsol. Its other charges were started only there, and on another site its levels may differ.", "This Y has its usual valence at a charge of +1, so at −1 the last electrons may be trapped on the host's atoms beside it. Only the nearest neighbours are listed, so longer bonds may be left out.", "The remaining notes are on the crystal's structure and ground state.", "The gap in r²SCAN+rVV10 is typically 20 to 30% too narrow, by our tests."], "caution": "Some of these results are doubtful; see the notes after them.", "values": {"host_band_gap_eV": 2.04, "stable_charges": null, "transition_levels": [{"charges": "+1/-1", "above_valence_band_eV": null, "below_conduction_band_eV": null}]}, "structure": {"cell": {"a": 18.019, "b": 6.888, "c": 12.241, "beta": 89.69}, "sites": [["Ba", "4e", 0.0783, 0.0083, 0.1478], ["Ba", "4e", 0.2545, 0.0682, 0.4719], ["Ba", "4e", 0.4231, 0.516, 0.3271], ["P", "4e", 0.1389, 0.5459, 0.3326], ["P", "4e", 0.3619, 0.0206, 0.1673], ["Se", "4e", 0.0695, 0.716, 0.8975], ["Se", "4e", 0.0908, 0.2309, 0.8927], ["Se", "4e", 0.1248, 0.5472, 0.1537], ["Se", "4e", 0.2486, 0.5856, 0.409], ["Se", "4e", 0.2513, 0.1429, 0.2005], ["Se", "4e", 0.3781, 0.7345, 0.0913], ["Se", "4e", 0.4199, 0.0098, 0.326], ["Se", "4e", 0.421, 0.2345, 0.0646]], "relaxed_in": "r²SCAN+rVV10", "starting_structure": "a calculated one from the Materials Project"}, "ground_state": {"method": "r²SCAN+rVV10", "program": "our DFT code", "energy_above_hull_meV_per_atom": 7, "magnetic_order": "none"}, "notes_on_the_results": {"notes": ["VASP then ran HSE06 on two of the defect's structures and on the perfect cell, with the atoms held. Those are the states that were stable in r²SCAN or might become so, and the hybrid hasn't tested any other charge. The valence-band top is the perfect cell's highest level, moved by r²SCAN's step from its k-point to the true top, and the gap of 2.0 eV is HSE06's by our DFT code.", "As the Fermi level rises through the gap, the defect's charge seems to go from +1 to −1. (+1/−1) isn't settled: at a charge of 0, the search for a trapped electron found only one that has at most a quarter of its orbital on any one atom, and whose depth this method can't give. Whatever that state's energy, the charges +1 and −1 cross 1.79 eV above the valence-band top and 0.25 eV below the conduction-band bottom, so the donor level is at least that deep. The charge of −1 may not be stable at all, since the state at a charge of 0 may lie lower.", "Counting from the valence-band top, the study from r²SCAN+rVV10's energies, in the same gap, has (+1/−1) unsettled at 1.72 eV.", "At a charge of +1, it has 8 Se at 2.97 to 3.72 Å and 1 P at 3.63 Å, where Ba had 9 Se at 3.29 to 3.81 Å and 1 P at 3.93 Å (of which 1 Se is now 4.33 Å away), and lies 0.4 Å off the site, and 2 Se atoms have moved 0.6 to 0.8 Å towards the defect's site. At a charge of −1, it has 7 Se at 2.77 to 3.10 Å and 1 P at 4.01 Å, where Ba had 9 Se at 3.29 to 3.81 Å and 1 P at 3.93 Å (of which 2 Se are now 3.96 to 4.65 Å away), and lies 0.5 Å off the site, and 2 Se atoms have moved 0.8 to 1.0 Å towards the defect's site.", "At a charge of −1 the extra electrons spread widely from each of the search's usual starting structures that settled in PBEsol, whose conduction band lies too low. So four distorted starting structures were relaxed again at a k-point where that band lies 0.22 eV higher. The lowest structure that kept those electrons localised was relaxed in r²SCAN+rVV10 at the usual k-point, and kept them there too.", "The remaining notes are on the crystal's structure and ground state.", "Learned potentials relaxed some other structures of this formula and put them higher, and DFT didn't calculate them, so one may still be lower."], "on_the_method": {"known_error": "Twenty donors' levels were 0.13 eV from measured ones on average, but the eight deeper than 0.1 eV were 0.3 off and the worst 1.2."}}, "run_times": {"this_property": ["Our DFT code, r²SCAN single point, 2 runs (52 atoms): 12 s (8 k-points) and 31 s (30 k-points) on 16 vCPUs (AMD EPYC).", "Our DFT code, r²SCAN single point with band energies, 3 runs (52 atoms): from 19 s (8 k-points, bands at 5 k-points) to 51 s (8 k-points, bands at 32 k-points) on 16 vCPUs (AMD EPYC), summing to 1.7 min.", "Our DFT code, HSE06 single point (52 atoms, 4 k-points): 7.3 min on 32 vCPUs (AMD EPYC).", "Our DFT code, r²SCAN DFPT Γ-point phonons, permittivity and Born charges with their ground state (52 atoms, 12 k-points, further k-points of its own for the field's response): 15 min on 16 vCPUs (AMD EPYC).", "pydefect, finite-size charge corrections, 22 runs: 2 to 7 s each on 4 vCPUs, summing to 64 s.", "Its runs, timed or not, include those on the perfect crystal, and the semilocal search for the defect's structures."]}}